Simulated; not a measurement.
{"capacitor": "A film of tetragonal (P4mm) BaTiO₃ (001), 16 cation planes thick, ending in TiO₂ below and BaO above, at the polar bulk's lattice, between Ir(001) electrodes", "model": "It's a periodic stack at 0 K, which starts as one domain with abrupt, coherent interfaces, though the search may move their outermost anions. One slab of the electrode joins the film's top to the next image's bottom, which shorts the capacitor. The cell's area is 15.7 Å², each plane has 1 of the film's cations, and the electrodes are strained onto it. All but three planes at each face of the film move sideways as one, so in its middle the octahedra can't tilt, nor the film polarise in its plane. Each electrode is centred on the fourfold axis of a simple perovskite's cell, and the stack is held to whatever symmetry it has.", "method": "Plane-wave PAW DFT in VASP 6.6.1 at 520 eV, with 9 irreducible k-points, Gaussian smearing of 0.15 eV and no spin. For each face the learned potential PET-MAD proposed structures, from the registries that keep a simple perovskite's fourfold axis, at one orientation of the electrode. Where it found several low ones, they were ranked by three DFT steps each, in a film of 9 cation planes whose middle was held as in the bulk. The whole stack's atoms and its third cell vector were then relaxed in r²SCAN+rVV10, with PET-MAD proposing the steps. Every other method is a single point on that structure. A barrier is the distance from the Fermi level to the film's band edge, extrapolated to its outermost cations along the straight line of the electrostatic potential at its middle's atoms, whose slope is the field. In a polar (001) fluorite that line is fitted with a tail from each face, which falls to 31% a plane, so its field is the one that the middle would have without the faces' distortions. r²SCAN+rVV10's edges are those of a crystal that repeats the film's middle, on a Γ-centred mesh and without spin–orbit coupling. Each other method's edges are those, moved by its difference from r²SCAN+rVV10 in the bulk. r²SCAN+rVV10, PBEsol, LDA and RPBE, whose gaps are too small, are each self-consistent in the whole stack, as is TASK, whose gap is wider. The values with HSE06's edges keep r²SCAN+rVV10's potential and Fermi level in the stack. The polarisation is the Berry phase of the crystal that repeats the middle, and the displacement field adds the electrons' response to the film's field, by PBEsol's optical permittivity. A layer's offset is null where it lacks a fifth or more of the bulk's anions. A contact is a pair within 1.2 times the sum of its covalent radii, and isn't a bond where anions lie between two metals.", "known_errors": "These ideal interfaces miss our marks against measured ones, which are rough, oxidised and full of defects. Our 52 barriers with HSE06's edges are a mean of 0.6 eV (28%) off, counting three that we couldn't calculate as wholly wrong, and their changes between electrodes 0.47 eV (94%), with 71% of signs right. In GaN the Fermi level always came out too near the valence band, by up to 1.2 eV. In our own tests, HSE06 in the whole stack differed from its edges alone by a mean of 0.15 eV, and by up to 0.7 (25%). An electrode twice as thick moved two stacks' barriers by up to 0.07 eV (3%), and Quantum ESPRESSO matched VASP's PBEsol barriers to a mean of 0.01 eV (under 1%). The barriers' changes on switching also miss our mark. Eight are a mean of 0.7 eV (130%) from measured ones, which is worse than guessing no change. SrRuO₃'s screening length on BaTiO₃ is 2.1 and 3.4 times two measured ones. An electrode twice as thick moved two stacks' changes by 0.05 eV (14 and 10%). The four built-in voltages that we checked against measurements were a mean of 1.3 V (about 190%) off, and two had the wrong sign. These energies have no measured values to be checked against. Faces of nearly the same energy can have very different barriers, and the search can miss a lower one. Between HfO₂, Hf₀.₅Zr₀.₅O₂ and ZrO₂ on one electrode, beyond the usual shift between those films, 30% of the barriers differed by over 0.25 eV (14% of their mean), and the worst by 2.5 eV, which can reverse the change on switching. So such a difference may come from the face that was found, and not from the film or electrode.", "numerical_checks": {"polarised_upwards": "The relaxation took 6 DFT points, and left a largest force of 0.019 eV/Å. A single point with spin ended with no moment over 0.05 µB. A finer k-mesh moves PBEsol's barriers by up to 0.056 eV (3.1% of its gap), and the voltage across the film from 0.462 to 0.515 V (by 11%).", "polarised_downwards": "The relaxation took 12 DFT points, and left a largest force of 0.020 eV/Å. A single point with spin ended with no moment over 0.05 µB. A finer k-mesh moves PBEsol's barriers by up to 0.074 eV (4.0% of its gap), and the voltage across the film from 0.201 to 0.227 V (by 13%)."}, "doubts": ["Some of these results are doubtful; see the notes after them."], "the_film's_bulk": {"lattice": "stress-free", "atoms_in_its_cell": 5, "that_cell's_r²SCAN+rVV10_edges_A": [3.965, 3.965, 4.061], "angles_deg": [90.0, 90.0, 90.0], "gaps_eV": {"r²SCAN+rVV10": 2.23, "PBEsol": 1.83, "LDA": 1.78, "RPBE": 1.91, "TASK": 2.62, "HSE06": 3.33}, "the_polar_phase's_r²SCAN+rVV10_polarisation_across_the_film_uC_per_cm2": 34.4, "its_PBEsol_optical_permittivity": 5.65}, "the_electrodes": {"crystal": "fcc Ir", "face": "Ir(001)", "r²SCAN+rVV10_bulk_a_b_c_A": [3.847, 3.847, 3.847], "principal_strains_to_fit_the_film_percent": [3.1, 3.1], "atomic_planes": 5, "atoms_in_its_first_plane": {"Ir": 2}}, "on_switching": {"about": "Each electrode keeps one registry in both polarities, but its bonding can change. The effective screening length is ε₀ times the barrier's change over the displacement field's, and is negative where that bonding outweighs the imperfect screening.", "the_bottom_electrode": {"electron_barrier_with_the_polarisation_pointing_away_less_towards_it_eV": {"the_methods_agree_in_sign": "yes", "PBEsol_on_a_finer_k-mesh": 0.53}}, "the_top_electrode": {"electron_barrier_with_the_polarisation_pointing_away_less_towards_it_eV": {"the_methods_agree_in_sign": "yes", "PBEsol_on_a_finer_k-mesh": -0.81}}, "built-in_voltage_as_the_top's_electron_barrier_less_the_bottom's_interpolated_to_no_displacement_field_V": {"the_methods_agree_in_sign": "yes"}, "mean_of_the_two_electron_barriers_upwards_less_downwards_eV": {"r²SCAN+rVV10": 0.85, "PBEsol": 0.7, "LDA": 0.64, "RPBE": 0.73, "TASK": 1.0, "the_methods_agree_in_sign": "yes"}, "energy_polarised_upwards_less_downwards_J_per_m2": {"r²SCAN+rVV10": -0.72, "PBEsol": -0.54, "LDA": -0.3, "RPBE": -1.24, "the_methods_agree_in_sign": "yes", "PBEsol_on_a_finer_k-mesh": -0.5}, "r²SCAN+rVV10_voltage_on_the_top_electrode_that_would_make_both_equally_stable_to_first_order_V": 1.03}, "polarised_upwards": {"outcome": "It stays polar, with 113% of the bulk's polarisation across its middle.", "between_the_outermost_cation_planes_A": 30.6, "barriers_at_the_bottom_and_top_eV": {"r²SCAN+rVV10": {"for_electrons": [0.44, 0.99]}, "PBEsol": {"for_electrons": [0.3, 0.76]}, "LDA": {"for_electrons": [0.28, 0.66]}, "RPBE": {"for_electrons": [0.34, 0.81]}, "TASK": {"for_electrons": [0.59, 1.18]}, "PBEsol_on_a_finer_k-mesh": {"for_electrons": [0.31, 0.82]}}, "r²SCAN+rVV10_in_the_middle": {"upward_polarisation_of_its_structure_at_no_field_uC_per_cm2": 38.9, "upward_displacement_field_uC_per_cm2": 39.8, "strain_across_the_film_percent": 0.5}, "r²SCAN+rVV10_cation_planes_from_the_bottom": {"height_A": [0.0, 2.04, 4.11, 6.09, 8.19, 10.17, 12.27, 14.25, 16.36, 18.33, 20.44, 22.42, 24.52, 26.5, 28.62, 30.6], "cations'_offset_above_their_layer's_anions_A": [0.06, 0.18, 0.16, 0.16, 0.16, 0.15, 0.16, 0.15, 0.16, 0.15, 0.16, 0.15, 0.16, 0.16, 0.15, 0.19], "that_offset_in_the_bulk_A": [0.14, 0.13, 0.14, 0.13, 0.14, 0.13, 0.14, 0.13, 0.14, 0.13, 0.14, 0.13, 0.14, 0.13, 0.14, 0.13], "states_at_the_Fermi_level_per_eV_and_cation": [0.11, 0.0041, 0.0039, 9.3e-05, 0.00015, 2e-06, 6.6e-06, 8.2e-08, 1.7e-06, 4.5e-08, 2.3e-05, 1.6e-06, 0.00036, 0.00013, 0.0068, 0.018], "cations'_mean_Bader_charge_e": [2.14, 1.57, 2.28, 1.56, 2.28, 1.56, 2.28, 1.56, 2.28, 1.56, 2.28, 1.56, 2.28, 1.57, 2.27, 1.54]}, "r²SCAN+rVV10_interfaces": {"bottom": {"outermost_cations_to_the_electrode's_first_plane_A": 2.11, "that_plane's_buckling_A": 0.0, "outermost_non-metals'_heights_beyond_those_cations_A": {"O": [0.06, 0.06]}, "contacts_from_the_film_to_the_electrode": [{"pair": "O–Ir", "per_nm2": 12.7, "shortest_and_mean_A": [2.05, 2.05]}, {"pair": "Ti–Ir", "per_nm2": 25.4, "shortest_and_mean_A": [2.89, 2.89]}], "Bader_charge_of_the_electrode's_nearer_half_e_per_nm2": 1.0, "outermost_non-metals'_mean_Bader_charges_e": {"O": -1.14}, "search": "Of 4 structures relaxed on PET-MAD, no other was distinct and low enough to try in DFT."}, "top": {"outermost_cations_to_the_electrode's_first_plane_A": 3.24, "that_plane's_buckling_A": 0.04, "outermost_non-metals'_heights_beyond_those_cations_A": {"O": [-0.19]}, "contacts_from_the_film_to_the_electrode": [{"pair": "Ba–Ir", "per_nm2": 31.8, "shortest_and_mean_A": [3.26, 4.07]}], "Bader_charge_of_the_electrode's_nearer_half_e_per_nm2": -1.74, "outermost_non-metals'_mean_Bader_charges_e": {"O": -1.23}, "search": "PET-MAD relaxed 4 structures, and DFT tried 2. In J/m² over the chosen one, as the mean of both polarities, they had 0.00, 0.47 in r²SCAN+rVV10, roughly, and 0.00, 0.15 on PET-MAD."}}, "r²SCAN+rVV10_structure": {"formula": "Ti8O24Ba8Ir10", "cell_A": [[3.965, 0.0, 0.0], [0.0, 3.965, 0.0], [0.0, -1.983, 43.328]]}}, "polarised_downwards": {"outcome": "It stays polar, with 87% of the bulk's polarisation across its middle.", "between_the_outermost_cation_planes_A": 30.21, "r²SCAN+rVV10_in_the_middle": {"upward_polarisation_of_its_structure_at_no_field_uC_per_cm2": -30.0, "upward_displacement_field_uC_per_cm2": -29.7, "strain_across_the_film_percent": -0.3}, "r²SCAN+rVV10_cation_planes_from_the_bottom": {"height_A": [0.0, 2.05, 3.98, 6.05, 7.99, 10.07, 12.03, 14.12, 16.07, 18.16, 20.12, 22.21, 24.17, 26.26, 28.23, 30.21], "cations'_offset_above_their_layer's_anions_A": [-0.12, -0.05, -0.09, -0.08, -0.11, -0.1, -0.12, -0.1, -0.13, -0.11, -0.13, -0.11, -0.13, -0.13, -0.11, -0.4], "that_offset_in_the_bulk_A": [-0.14, -0.13, -0.14, -0.13, -0.14, -0.13, -0.14, -0.13, -0.14, -0.13, -0.14, -0.13, -0.14, -0.13, -0.14, -0.13], "states_at_the_Fermi_level_per_eV_and_cation": [0.15, 0.0085, 0.35, 0.0039, 0.27, 0.0028, 0.17, 0.0017, 0.099, 0.001, 0.057, 0.00059, 0.033, 0.0008, 0.051, 0.057], "cations'_mean_Bader_charge_e": [2.05, 1.57, 2.28, 1.56, 2.29, 1.56, 2.29, 1.56, 2.29, 1.56, 2.29, 1.56, 2.29, 1.56, 2.26, 1.47]}, "r²SCAN+rVV10_interfaces": {"bottom": {"outermost_cations_to_the_electrode's_first_plane_A": 1.94, "that_plane's_buckling_A": 0.01, "outermost_non-metals'_heights_beyond_those_cations_A": {"O": [-0.12, -0.12]}, "contacts_from_the_film_to_the_electrode": [{"pair": "O–Ir", "per_nm2": 12.7, "shortest_and_mean_A": [2.06, 2.06]}, {"pair": "Ti–Ir", "per_nm2": 25.4, "shortest_and_mean_A": [2.77, 2.77]}], "Bader_charge_of_the_electrode's_nearer_half_e_per_nm2": 0.3, "outermost_non-metals'_mean_Bader_charges_e": {"O": -1.16}, "search": "Of 4 structures relaxed on PET-MAD, no other was distinct and low enough to try in DFT."}, "top": {"outermost_cations_to_the_electrode's_first_plane_A": 2.67, "that_plane's_buckling_A": 0.29, "outermost_non-metals'_heights_beyond_those_cations_A": {"O": [0.4]}, "contacts_from_the_film_to_the_electrode": [{"pair": "O–Ir", "per_nm2": 6.4, "shortest_and_mean_A": [2.12, 2.12]}, {"pair": "Ba–Ir", "per_nm2": 31.8, "shortest_and_mean_A": [2.81, 3.58]}], "Bader_charge_of_the_electrode's_nearer_half_e_per_nm2": 0.19, "outermost_non-metals'_mean_Bader_charges_e": {"O": -1.2}, "search": "PET-MAD relaxed 4 structures, and DFT tried 2. In J/m² over the chosen one, as the mean of both polarities, they had 0.00, 0.47 in r²SCAN+rVV10, roughly, and 0.00, 0.15 on PET-MAD."}}, "r²SCAN+rVV10_structure": {"formula": "Ba8O24Ti8Ir10", "cell_A": [[3.965, 0.0, 0.0], [0.0, 3.965, 0.0], [0.0, -1.983, 42.271]]}}, "notes_on_the_results": {"doubts": ["With the film polarised upwards, in LDA a band edge at a face is within 0.3 eV of the Fermi level or past it, which may pin that method there.", "With the film polarised downwards, in r²SCAN+rVV10 a band edge at a face is past the Fermi level, so carriers have spilled into the film and fill its middle. "]}, "run_times": ["r²SCAN+rVV10 relaxation of the film's bulk crystal in VASP (5 atoms): 494 s on 32 vCPUs (AMD EPYC).", "r²SCAN+rVV10, PBEsol, LDA, RPBE, TASK band edges of the film's bulk crystal in VASP (5 atoms): 51 s on 32 vCPUs (AMD EPYC).", "HSE06 band edges of the film's bulk crystal in VASP (5 atoms): 881 s on 32 vCPUs (AMD EPYC).", "r²SCAN+rVV10 Berry phases and PBEsol optical permittivity of the film's bulk crystal in VASP (5 atoms): 1,003 s on 32 vCPUs (AMD EPYC).", "r²SCAN+rVV10 relaxation of an electrode's bulk crystal in VASP (4 atoms): 359 s on 16 vCPUs (AMD EPYC).", "search for an interface's structure with the learned potential PET-MAD, 4 runs (27 to 28 atoms): 24 to 25 s each on 8 vCPUs (AMD EPYC).", "first relaxation of a capacitor with the learned potential PET-MAD, 4 runs (32 to 50 atoms): 10 to 14 s each on 8 vCPUs (AMD EPYC, Intel Xeon).", "r²SCAN+rVV10 relaxation of a capacitor in VASP, with steps from PET-MAD, 5 runs (32 to 50 atoms): 389 to 1,725 s each on 32 vCPUs (AMD EPYC, Intel Xeon).", "r²SCAN+rVV10 single point of a capacitor in VASP, with Bader charges by critic2, 3 runs (50 atoms): 382 to 409 s each on 32 vCPUs (AMD EPYC, Intel Xeon).", "PBEsol, LDA, RPBE single points of a capacitor in VASP, 2 runs (50 atoms): 338 to 623 s each on 32 vCPUs (AMD EPYC, Intel Xeon).", "PBEsol single point of a capacitor in VASP, 2 runs (50 atoms): 223 to 553 s each on 32 vCPUs (AMD EPYC, Intel Xeon).", "r²SCAN+rVV10 single point of a capacitor with spin in VASP, 2 runs (50 atoms): 1,432 to 1,446 s each on 32 vCPUs (AMD EPYC).", "TASK single point of a capacitor in VASP, 2 runs (50 atoms): 266 to 421 s each on 32 vCPUs (AMD EPYC).", "r²SCAN+rVV10 band edges and Berry phase of a crystal that repeats the film's middle in VASP, 2 runs (5 atoms): 77 to 81 s each on 32 vCPUs (AMD EPYC)."]}